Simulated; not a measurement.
{"formula": "TiTa3O6", "space_group": "R-3", "property": "effective masses", "method": {"name": "r²SCAN+U without spin–orbit coupling or phonons, as the bare bands' conductivity masses, averaged over each edge's carriers at 300 K", "program": "The DFT code and BoltzTraP2 26.3.1", "known_error": "We have no test on bands as narrow as its electrons', whose masses depend strongly on the functional and the U, and whose real carriers often hop as small polarons."}, "notes": ["A carrier's mass is the harmonic mean over directions.", "The distance to the next band is the least at one k-point, among the states within 0.1 eV of the edge.", "Coordinates of k are in the reciprocal axes of the conventional cell.", "The remaining notes are on the crystal's structure and ground state.", "In our tests on oxides, the gap in r²SCAN with a U missed measured ones by 0.5 eV on average, and was about as often too wide as too narrow."], "caution": "Some of these results are doubtful; see the notes after them.", "values": {"electron_mass_mₑ": 4.7, "electron_masses_by_direction_mₑ": {"in the ab plane": 4.5, "along c": 5.2}, "electron_density_of_states_mass_mₑ": 8.6, "effective_density_of_conduction_states_at_300_K_per_cm3": 6.3e+20, "conduction_bottom_at": "zone-boundary point k = (0, 0.5, 1)", "distance_to_the_next_conduction_band_eV": 0.24, "hole_mass_mₑ": 2.9, "hole_masses_by_direction_mₑ": {"in the ab plane": 2.0, "along c": 28}, "hole_density_of_states_mass_mₑ": 4.6, "effective_density_of_valence_states_at_300_K_per_cm3": 2.5e+20, "valence_top_at": "near k = (0, 0, 0.75)", "distance_to_the_next_valence_band_eV": 0.38}, "structure": {"cell": {"a": 7.911, "c": 14.429}, "sites": [["Ti", "6c", 0, 0, 0.2255], ["Ta", "18f", 0.0223, 0.2162, 0.4226], ["O", "18f", 0.0271, 0.2079, 0.6737], ["O", "18f", 0.0752, 0.2376, 0.1657]], "relaxed_in": "r²SCAN+U (U = 1.4 eV on Ti)", "starting_structure": "a guess, made by putting other elements into another crystal's structure, and relaxing or resizing it with learned potentials"}, "ground_state": {"method": "r²SCAN+U", "program": "dft", "energy_above_hull_meV_per_atom": 10, "magnetic_order": "none"}, "notes_on_the_results": {"notes": ["The gap of these bands, 0.74 eV, is well under HSE06's with spin–orbit coupling, 1.26, so their edges may be other states than the real ones, or have other shapes."]}, "run_times": {"this_property": ["r²SCAN+U single point with band energies, 5 runs (20 atoms, 162 k-points): from 6 s (bands at 1 k-point) to 33 s (bands at 320 k-points) on 16 vCPUs (AMD EPYC), summing to 1.8 min.", "BoltzTraP2, band interpolation and Boltzmann transport (20 atoms, 7 bands, 286 irreducible k-points): 4 s on 4 vCPUs (AMD EPYC).", "Together these used 28 vCPU-minutes."]}}